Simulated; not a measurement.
{"guest": "I", "face": "Ti₅Si₃(0001)", "about": "I in place of Si, from the face inwards. That bears on whether it gathers at the face of a growing film of Ti5Si3, or is buried in it. The face was cut from the crystal with a = 7.44, c = 5.10 Å, with Si and Ti outermost. In r²SCAN+rVV10 a thinner clean slab has a lower magnetic state, which isn't used.", "method": "Plane-wave PAW DFT in VASP 6.6.1, with its usual datasets at 450 eV. rev-vdW-DF2 made the structures, from the proposals of the learned potential PET-MAD. RPBE, BEEF-vdW and r²SCAN+rVV10 are single points on those, with all lengths scaled to each one's own lattice. The face is an ideal one, in a small cell with no other defect, and energies are electronic unless they say otherwise. The slab is Ti28Si18, 12.8 Å thick with its lowest 16 atoms held, in a cell of 0.48 nm² by 26.3 Å. Its k-mesh is 3×3 for structures and 5×5 for energies, which are extrapolated from a Gaussian smearing of 0.2 eV, and have a dipole correction. The slab's runs have no spin, and each state was tested for a magnet from one start in rev-vdW-DF2. Against rev-vdW-DF2's, lengths are +1.1% in RPBE, +0.2% in BEEF-vdW, +0.0% in r²SCAN+rVV10. The guest is counted from HI less ½ H2, in the gas, and the atom that it replaces from solid Si, which needn't be in equilibrium with this compound.", "search": "One Si atom was replaced in each of 3 of its planes. At each site, PET-MAD relaxed 32 starts up to 1.5 Å off the site, and DFT the lowest one or two that stayed within 2.4 Å of it and left the other atoms on theirs. Any structure in which whole planes of the film had slid was set aside, even if lower, since these values are for the unfaulted film. The guest may be lower between the atoms, on top of the face, or where a neighbour has filled the site, none of which is sought here, and nor is any barrier.", "known_errors": ["Our check against measurements, mostly quoted ones, had only lone atoms in pure metals, with no halogen and only two on a lattice site. It added the interstitials' zero-point energies. For the deepest H's energy against the enthalpy of solution in the bulk, in 14 cases (H), rev-vdW-DF2 was off by a mean 0.11 eV (24% of their mean size), and by 21% in the changes between them, which met our mark. The first figure is 42% in RPBE, 52% in BEEF-vdW and 23% in r²SCAN+rVV10. For the face's state against the deepest, beside the enthalpy of segregation, in 15 cases (C, S, Si and H), rev-vdW-DF2 was off by a mean 0.29 eV (23% of their mean size), and by 56% in the changes between them, which missed our mark. The first figure is 25% in RPBE, 25% in BEEF-vdW and 30% in r²SCAN+rVV10. Those on a lattice site were off by 0.70 eV (50%) and 0.75 eV (79%), against measurements that we had marked beforehand as weak.", "In random samples, the differences between a case's states and tops moved by a mean 0.01 eV (1% of their mean size) and at most 0.10 eV, in 174 cases, with two more k-points each way in rev-vdW-DF2. Lone atoms' formation energies then moved by a mean 0.01 eV (1% of their mean size) and at most 0.14 eV, in 171 cases. The Bader charges' grid wasn't tested.", "Our DFT code, a second code with its own datasets, differed on the energies between states and tops by a mean 0.02 eV (1% of their mean size) and at most 0.14 eV, in 122 cases, and in r²SCAN+rVV10 by a mean 0.02 eV (1% of their mean size) and at most 0.15 eV, in 122 cases. It didn't repeat the formation energies.", "On lattice sites, a larger slab moved those differences in rev-vdW-DF2 by a mean 0.11 eV (13% of their mean size) and at most 0.53 eV, in 18 cases, and the formation energies by a mean 0.09 eV (5% of their mean size) and at most 0.59 eV, in 20 cases.", "Between the atoms, a larger slab moved those differences in rev-vdW-DF2 by a mean 0.08 eV (4% of their mean size) and at most 0.37 eV, in 9 cases, and the formation energies by a mean 0.05 eV (4% of their mean size) and at most 0.20 eV, in 9 cases.", "With three times the starts, on the same potential, 1 of 119 states and 1 of 15 tops were new or over 0.05 eV lower."], "sites": [{"site_under_the_outermost_atoms_Å": 0.0, "the_guest_lies": "beside or over the vacancy, rather than in it", "formation_energy_eV": {"rev-vdW-DF2": -1.21, "RPBE": -0.53, "BEEF-vdW": -0.98, "r²SCAN+rVV10": -1.15, "range": "0.68 eV, 70% of their mean size", "signs": "agree"}, "energy_over_that_at_5.1_Å_eV": {"rev-vdW-DF2": -3.44, "RPBE": -3.6, "BEEF-vdW": -3.69, "r²SCAN+rVV10": -3.67, "range": "0.25 eV, 7% of their mean size", "signs": "agree"}, "in_rev-vdW-DF2": {"move_off_the_site_Å": 1.12, "height_over_the_clean_face's_outermost_atoms_Å": 1.09, "nearest_neighbours_Å": {"Ti": [2.93, 2.93, 2.97, 2.97, 3.23]}, "bader_charge_e": -0.68, "largest_move_of_a_film_atom_Å": 0.47, "it_and_its_neighbours_Å": "I 0.00 0.00 1.09; Ti 0.25 2.64 -0.17; Ti -2.41 1.10 -0.17; Ti 1.96 0.45 -1.10; Ti -1.37 -1.47 -1.10; Ti 1.44 -2.50 -0.35"}}, {"site_under_the_outermost_atoms_Å": 2.6, "the_guest_lies": "in the site", "formation_energy_eV": {"rev-vdW-DF2": 2.16, "RPBE": 3.01, "BEEF-vdW": 2.65, "r²SCAN+rVV10": 2.48, "range": "0.85 eV, 33% of their mean size", "signs": "agree"}, "energy_over_that_at_5.1_Å_eV": {"rev-vdW-DF2": -0.07, "RPBE": -0.06, "BEEF-vdW": -0.06, "r²SCAN+rVV10": -0.04, "range": "0.03 eV, of values near zero", "signs": "agree"}, "in_rev-vdW-DF2": {"move_off_the_site_Å": 0.06, "height_over_the_clean_face's_outermost_atoms_Å": -2.54, "nearest_neighbours_Å": {"Ti": [2.68, 2.68, 2.69, 2.69, 2.7, 2.79, 2.79, 2.8, 2.88], "Si": [3.11, 3.13]}, "bader_charge_e": -1.19, "largest_move_of_a_film_atom_Å": 0.15, "it_and_its_neighbours_Å": "I 0.00 0.00 -2.54; Ti -2.11 -1.67 -2.57; Ti -2.10 1.67 -2.57; Ti 0.82 -2.20 -3.85; Ti 0.82 2.20 -3.86; Ti -1.02 0.00 -0.04; Ti 0.82 -2.21 -1.05; Ti 0.83 2.21 -1.05; Ti 2.80 0.00 -2.56; Ti -1.07 0.00 -5.21; Si 1.64 0.00 -5.19; Si 1.66 0.00 0.10"}}, {"site_under_the_outermost_atoms_Å": 5.1, "the_guest_lies": "in the site", "formation_energy_eV": {"rev-vdW-DF2": 2.23, "RPBE": 3.07, "BEEF-vdW": 2.71, "r²SCAN+rVV10": 2.52, "range": "0.84 eV, 32% of their mean size", "signs": "agree"}, "in_rev-vdW-DF2": {"move_off_the_site_Å": 0.08, "height_over_the_clean_face's_outermost_atoms_Å": -5.11, "nearest_neighbours_Å": {"Ti": [2.65, 2.65, 2.7, 2.7, 2.71, 2.71, 2.84, 2.86, 2.87], "Si": [3.11, 3.12]}, "bader_charge_e": -1.16, "largest_move_of_a_film_atom_Å": 0.16, "it_and_its_neighbours_Å": "I 0.00 0.00 -5.11; Ti 0.44 2.61 -5.08; Ti -2.48 0.92 -5.08; Ti 2.34 0.34 -6.41; Ti -1.46 -1.86 -6.41; Ti -1.46 -1.85 -3.78; Ti 2.34 0.34 -3.78; Ti 1.42 -2.46 -5.07; Ti -0.51 0.88 -7.78; Ti -0.51 0.88 -2.43; Si 0.85 -1.46 -7.72; Si 0.83 -1.44 -2.48"}}], "doubts": ["Some of these results are doubtful; see the notes after them."], "notes_on_the_results": {"doubts": ["The state at 5.1 Å may be a magnet, as its test with spin gave no usable energy."]}, "run_times": ["rev-vdW-DF2 single points on a crystal at several volumes in VASP, 2 runs (2 to 16 atoms): 395 to 1,258 s each on 16 vCPUs (AMD EPYC, Intel Xeon).", "RPBE single points on a crystal at several volumes in VASP, 2 runs (2 to 16 atoms): 23 to 595 s each on 16 vCPUs (AMD EPYC).", "BEEF-vdW single points on a crystal at several volumes in VASP, 2 runs (2 to 16 atoms): 395 to 1,285 s each on 16 vCPUs (AMD EPYC, Intel Xeon).", "r²SCAN+rVV10 single points on a crystal at several volumes in VASP, 2 runs (2 to 16 atoms): 367 to 1,272 s each on 16 vCPUs (AMD EPYC, Intel Xeon).", "a search with the learned potential PET-MAD, 4 runs (46 atoms): 36 to 67 s each on 16 vCPUs (AMD EPYC, Intel Xeon).", "rev-vdW-DF2 relaxation of a slab in VASP, with the learned potential PET-MAD choosing the steps, 7 runs (46 atoms): 569 to 881 s each on 16 vCPUs (AMD EPYC, Intel Xeon).", "rev-vdW-DF2 single point on a slab in VASP, with Bader's charges by critic2, 4 runs (46 atoms): 654 to 1,259 s each on 16 vCPUs (AMD EPYC, Intel Xeon).", "RPBE, BEEF-vdW and r²SCAN+rVV10 single points on a slab in VASP, 4 runs (46 atoms): 3,499 to 4,961 s each on 16 vCPUs (AMD EPYC).", "rev-vdW-DF2 test for spin in VASP, 4 runs (46 atoms): 1,157 to 6,618 s each on 16 vCPUs (AMD EPYC, Intel Xeon).", "rev-vdW-DF2 relaxation of a molecule, and its single points in four functionals, in VASP, 2 runs (2 atoms): 132 to 291 s each on 16 vCPUs (AMD EPYC, Intel Xeon)."]}